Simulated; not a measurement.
{"material": "amorphous Sb₂₄Ge₁₄Te₆₂", "family": "selector and phase-change alloys", "design": {"base": "Te", "second": "Sb", "second_percent": 24, "third": "Ge", "third_percent": 14, "fourth": null, "fourth_percent": 0}, "nominal_atomic_percent": {"Ge": 14.0, "Sb": 24.0, "Te": 62.0}, "method": "One cell of this glass, which learned potentials quenched from the melt and DFT then relaxed. One cell's values scatter about the glass's. The melts were cooled under a load, which was chosen to bring six trial glasses near their measured densities. So fast a quench leaves more disorder than a real glass has, and the composition may really crystallise or unmix. The cells were relaxed in r²SCAN+rVV10 at one k-point, without spin, first by VASP and then more tightly by our DFT code, which moved this cell's atoms by up to 0.75 Å. The density, the neighbours, the spectrum and HSE06's levels are our DFT code's, of the cells as it left them. The moduli, the formation energy and any dielectric constant are VASP's, of the cells as VASP had left them. A cell counts as relaxed if no force is over 0.15 eV/Å. A learned potential proposes how the ions follow a strain or a field, and directions in which it slides are pinned. That can leave one cell's modulus a fifth too high. The moduli are Voigt's averages, an upper bound. Neighbours are counted within 0.4 Å of the sum of their covalent radii but not across four-membered rings, and their means are over the atoms. The mean bond length averages each kind of bond's median. The formation energy is from the elements' crystals and molecules, whose runs had their own cutoff and k-meshes, with no correction. The electrons' responses are plain r²SCAN's. The spectrum is our DFT code's, of independent electrons on a 2×2×2 mesh, with the empty bands raised by HSE06's shift. Tauc's line is fitted where α is 100,000 to 400,000 per cm. The index is at 1550 nm, from that spectrum alone. The index leaves out the defects' absorption, below the Tauc gap or under 0.25 eV in r²SCAN. A nearly gapless cell's index can be a fifth from the others'. The gap between a cell's HSE06 levels is left out where its gap at Γ in r²SCAN+rVV10 is under 0.25 eV, as such a cell may have a lower state with spin.", "check_against_measurements": {"summary": "Against measurements on chalcogenide films and glasses, this method's mean error, and its root-mean-square error in a change, were: density 3% low and 4% (32 cases, and 1 with no value); Young's modulus 14% low and 20% (32 cases); index 7% high and 11% (18 cases); dielectric constant κ 4% high and 24% (8 cases, and 2 with no value); Tauc gap 22% low and 29% (27 cases). Over amorphous materials of all sorts, they were 1% high and 2% for 50 bond lengths, and 1% high and 13% for 53 coordination numbers. Between like materials the Tauc gap did no better than predicting no change. There were too few cases to judge dielectric constant κ. No formation energy or thermal conductivity was compared. The check didn't have our DFT code's relaxation, spectra and levels, so the errors with those are untested.", "properties": {"density": {"bar": "met", "least_change_taken_as_resolved": "10%"}, "Young's modulus": {"bar": "missed, with an error in a change of 20%, against a bar of 13% and 44% for predicting no change", "least_change_taken_as_resolved": "22%"}, "refractive index": {"bar": "missed, with an error in a change of 11%, against a bar of 3.5% and 22% for predicting no change", "least_change_taken_as_resolved": "13%"}, "mean bond length": {"bar": "missed, with an error in a change of 2.7% among films, against a bar of 2% and 22% for predicting no change", "least_change_taken_as_resolved": "4%"}, "mean coordination number": {"bar": "missed, with an error in a change of 13% (15% among films), against a bar of 10% and 69% for predicting no change", "least_change_taken_as_resolved": "17%"}}, "failed": {"Tauc gap, between like materials": "an error in a change of 29%, against a bar of 9% and 24% for predicting no change"}}, "atoms_in_the_cell": {"Ge": 14, "Sb": 24, "Te": 62}, "density_g_per_cm3": 5.701, "youngs_modulus_gpa": null, "mean_coordination": 2.66, "mean_bond_length_angstrom": 2.816, "formation_energy_ev_per_atom": 0.019, "refractive_index": 4.611, "tauc_gap_ev": 0.575, "bulk_modulus_gpa": null, "shear_modulus_gpa": null, "hse06_gap_between_levels_at_gamma_ev": null, "failures": ["It gave no response to a field. As VASP had left it, its gap in r²SCAN is under 0.25 eV, which is too narrow for a finite field."], "structure_from_the_learned_potential": {"cubic_cell_side_angstrom": 14.843, "positions_angstrom": {"Ge": [[1.699, 4.309, 6.641], [8.52, 4.971, 11.059], [1.972, 9.653, 7.235], [7.115, 13.322, 12.557], [0.881, 14.095, 1.896], [10.016, 11.443, 13.902], [14.498, 2.304, 9.981], [9.163, 1.597, 13.017], [10.158, 4.968, 1.906], [10.902, 13.403, 12.664], [12.122, 4.109, 12.882], [1.754, 0.043, 7.923], [4.177, 0.657, 10.521], [10.704, 7.564, 13.808]], "Sb": [[11.46, 7.327, 9.691], [12.799, 0.661, 3.544], [2.949, 3.7, 2.212], [3.625, 6.825, 9.26], [2.249, 4.446, 12.167], [5.918, 3.241, 13.56], [14.404, 11.613, 14.184], [5.924, 8.781, 5.673], [9.485, 4.63, 7.099], [8.69, 1.746, 4.736], [9.173, 10.47, 7.415], [13.029, 2.898, 7.179], [14.837, 12.469, 5.03], [7.135, 12.799, 4.815], [12.768, 11.86, 8.523], [13.655, 6.375, 1.187], [3.288, 10.822, 1.465], [13.267, 8.614, 5.826], [5.984, 3.047, 8.093], [10.565, 14.754, 1.859], [7.225, 10.041, 1.712], [4.849, 6.911, 0.087], [1.422, 8.435, 13.198], [5.186, 11.822, 8.419]], "Te": [[8.914, 2.177, 1.744], [11.625, 0.703, 13.966], [3.112, 3.672, 8.899], [7.708, 13.2, 7.611], [1.957, 13.203, 14.547], [4.36, 0.063, 7.771], [3.486, 1.736, 13.635], [7.739, 7.52, 14.798], [8.827, 1.889, 7.693], [11.987, 11.186, 5.748], [7.238, 5.585, 8.656], [0.815, 9.836, 4.477], [7.994, 4.847, 4.542], [4.691, 8.506, 2.747], [8.889, 5.008, 14.304], [0.371, 9.359, 0.889], [11.227, 7.632, 1.882], [10.394, 7.694, 7.044], [14.372, 8.983, 8.41], [6.068, 0.528, 4.407], [14.55, 2.86, 12.605], [8.34, 9.496, 4.304], [14.452, 5.459, 3.835], [5.199, 5.65, 12.197], [4.035, 0.992, 1.422], [6.775, 9.343, 8.557], [11.684, 3.232, 4.637], [3.31, 9.695, 9.789], [5.708, 12.413, 1.657], [1.069, 12.374, 7.748], [4.5, 11.23, 5.59], [12.137, 0.883, 10.243], [2.454, 13.629, 3.901], [0.566, 1.578, 6.112], [9.987, 13.949, 4.713], [4.819, 12.994, 11.421], [14.064, 5.432, 7.571], [1.887, 5.708, 14.688], [3.977, 9.725, 13.711], [14.812, 1.667, 1.76], [11.891, 9.902, 13.107], [5.344, 5.309, 5.401], [2.784, 7.016, 6.546], [1.131, 6.54, 10.566], [6.578, 1.992, 10.674], [2.092, 6.554, 3.268], [12.385, 3.837, 0.831], [11.759, 14.489, 7.767], [9.837, 11.41, 1.618], [0.64, 10.833, 11.595], [7.719, 10.813, 12.868], [11.019, 4.458, 9.864], [7.475, 0.141, 14.57], [10.48, 10.747, 9.866], [13.257, 13.184, 11.406], [9.119, 7.621, 11.23], [5.613, 4.424, 1.503], [1.14, 0.147, 10.445], [9.055, 14.381, 11.042], [13.49, 12.701, 2.235], [3.791, 3.064, 4.936], [13.068, 6.619, 12.811]]}}, "structure_relaxed_by_dft": {"cubic_cell_side_angstrom": 15.112, "positions_angstrom": {"Ge": [[1.531, 4.704, 6.485], [9.036, 4.934, 11.487], [1.94, 9.961, 7.287], [7.188, 13.776, 12.922], [0.742, 14.287, 1.86], [10.119, 11.826, 14.188], [0.401, 2.971, 9.464], [9.173, 1.802, 13.295], [10.512, 5.178, 2.045], [10.934, 13.88, 12.983], [12.51, 4.454, 12.907], [1.829, 15.005, 7.976], [4.323, 0.09, 10.346], [10.979, 7.794, 14.153]], "Sb": [[11.553, 7.733, 9.978], [13.072, 0.716, 3.558], [2.92, 3.997, 2.316], [3.63, 6.935, 9.346], [2.294, 4.483, 12.397], [6.028, 3.444, 14.136], [14.619, 11.696, 14.388], [5.836, 8.952, 5.364], [9.681, 4.779, 7.419], [8.972, 1.781, 4.934], [9.158, 10.528, 7.473], [13.395, 2.476, 7.284], [14.931, 12.664, 5.063], [7.368, 13.25, 4.896], [12.861, 11.797, 8.611], [13.989, 6.396, 1.16], [3.314, 11.33, 1.406], [13.643, 8.654, 5.892], [6.46, 2.708, 8.24], [10.819, 0.032, 1.869], [7.251, 10.486, 1.635], [5.047, 7.111, 0.13], [1.793, 8.626, 13.571], [5.338, 11.517, 8.592]], "Te": [[9.102, 2.272, 1.916], [11.676, 0.962, 14.177], [2.883, 3.82, 8.746], [7.854, 13.15, 7.713], [1.856, 13.46, 14.751], [4.47, 14.861, 7.741], [3.634, 1.856, 14.023], [7.839, 7.774, 0.101], [9.118, 1.772, 8.005], [12.17, 11.152, 5.895], [7.461, 5.284, 9.139], [0.677, 10.029, 4.537], [8.123, 4.922, 4.88], [4.648, 8.888, 2.743], [8.976, 5.243, 14.829], [0.433, 9.49, 0.839], [11.619, 7.789, 1.893], [10.598, 7.629, 7.293], [14.646, 9.058, 8.487], [6.312, 0.771, 4.702], [14.789, 3.14, 12.149], [8.308, 9.854, 4.245], [15.01, 5.366, 3.959], [5.286, 5.768, 12.621], [3.793, 1.109, 1.548], [6.889, 9.161, 8.518], [12.075, 3.2, 4.834], [3.289, 9.805, 9.805], [5.728, 12.897, 1.64], [0.846, 12.614, 7.95], [4.46, 11.382, 5.836], [13.114, 0.399, 10.064], [2.334, 13.61, 3.826], [0.709, 1.48, 6.109], [10.124, 14.183, 4.702], [4.869, 13.138, 11.815], [14.236, 5.057, 8.02], [1.733, 5.544, 14.896], [4.328, 10.01, 14.092], [0.013, 1.647, 1.789], [11.962, 10.216, 13.358], [5.473, 5.619, 5.587], [2.756, 7.231, 6.64], [1.297, 6.752, 10.915], [5.98, 2.007, 10.957], [2.16, 6.811, 3.249], [12.583, 3.947, 0.819], [11.827, 14.376, 7.811], [9.862, 11.704, 1.638], [0.655, 10.718, 11.998], [7.86, 11.238, 13.086], [11.447, 4.648, 10.216], [7.623, 0.295, 14.997], [10.508, 10.752, 9.958], [13.131, 13.244, 11.648], [9.204, 7.635, 11.531], [5.668, 4.573, 1.658], [1.713, 0.425, 10.564], [9.103, 14.825, 11.319], [13.622, 12.931, 2.232], [3.802, 3.403, 5.04], [13.407, 6.959, 13.177]]}}, "structure_as_vasp_had_left_it": {"cubic_cell_side_angstrom": 15.081, "positions_angstrom": {"Ge": [[1.734, 4.361, 6.753], [8.841, 4.895, 11.278], [1.947, 9.846, 7.317], [7.235, 13.713, 12.873], [0.725, 14.216, 1.914], [10.136, 11.677, 14.1], [0.142, 2.51, 9.975], [9.283, 1.741, 13.394], [10.409, 5.08, 1.953], [11.033, 13.739, 12.921], [12.371, 4.153, 12.894], [1.974, 0.087, 7.911], [4.475, 0.143, 10.265], [10.922, 7.533, 13.84]], "Sb": [[11.55, 7.669, 9.868], [13.063, 0.751, 3.655], [2.805, 3.871, 2.235], [3.745, 7.021, 9.421], [2.382, 4.46, 12.413], [6.02, 3.381, 14.054], [14.504, 11.647, 14.41], [5.957, 8.848, 5.503], [9.541, 4.72, 7.301], [8.896, 1.804, 4.92], [9.354, 10.66, 7.523], [13.187, 2.934, 7.257], [15.034, 12.722, 5.166], [7.369, 13.186, 4.938], [13.042, 11.954, 8.779], [13.848, 6.43, 0.982], [3.337, 11.101, 1.484], [13.508, 8.784, 5.989], [6.026, 2.923, 8.197], [10.831, 15.049, 1.973], [7.317, 10.349, 1.702], [4.989, 7.069, 0.152], [1.654, 8.562, 13.419], [5.306, 11.578, 8.585]], "Te": [[9.07, 2.22, 1.825], [11.737, 0.786, 14.256], [3.278, 3.805, 8.965], [7.726, 13.364, 7.765], [1.798, 13.334, 14.773], [4.684, 15.007, 7.624], [3.631, 1.786, 13.934], [7.819, 7.686, 0.17], [9.14, 1.933, 7.849], [12.215, 11.387, 6.038], [7.33, 5.459, 8.966], [0.688, 10.045, 4.61], [7.96, 4.846, 4.698], [4.669, 8.699, 2.816], [9.012, 5.186, 14.672], [0.394, 9.348, 0.814], [11.446, 7.744, 1.66], [10.463, 7.873, 7.216], [14.615, 9.098, 8.569], [6.244, 0.683, 4.577], [14.818, 2.916, 12.63], [8.408, 9.756, 4.299], [14.542, 5.769, 3.714], [5.258, 5.733, 12.557], [3.743, 1.054, 1.5], [6.999, 9.299, 8.516], [11.904, 3.224, 4.689], [3.293, 9.852, 9.905], [5.735, 12.709, 1.622], [1.092, 12.718, 7.904], [4.492, 11.257, 5.811], [12.883, 0.793, 10.174], [2.395, 13.671, 3.858], [0.549, 1.676, 6.208], [10.111, 14.176, 4.795], [4.896, 13.128, 11.742], [14.24, 5.418, 7.573], [1.862, 5.724, 14.868], [4.191, 9.904, 14.046], [0.008, 1.63, 1.807], [11.945, 10.018, 13.32], [5.328, 5.453, 5.528], [2.801, 7.223, 6.749], [1.261, 6.525, 10.755], [6.218, 1.979, 10.886], [2.007, 6.78, 3.292], [12.52, 3.874, 0.68], [11.942, 14.502, 7.903], [9.874, 11.689, 1.596], [0.528, 10.792, 11.932], [7.86, 11.155, 12.996], [11.224, 4.657, 9.931], [7.615, 0.264, 14.988], [10.637, 10.858, 10.042], [13.409, 13.471, 11.677], [9.174, 7.616, 11.494], [5.573, 4.493, 1.615], [1.788, 0.347, 10.604], [9.197, 14.775, 11.31], [13.586, 12.865, 2.313], [3.722, 3.189, 4.953], [13.279, 6.681, 12.787]]}}, "notes_on_the_results": {"why_null": "Values of hse06_gap_between_levels_at_gamma_ev that aren't known to be sound are left out. Values of youngs_modulus_gpa, bulk_modulus_gpa and shear_modulus_gpa that aren't known to be sound are left out."}, "run_times": ["melt and quench on a learned NEP in LAMMPS, and an anneal on PET-MAD-S 1.6, 6 runs (100 atoms): 1,025 to 1,395 s each on 4 vCPUs (AMD EPYC).", "r²SCAN+rVV10 relaxation in our DFT code, 6 runs (100 atoms): 65 to 432 s each on 8 vCPUs (AMD EPYC, Intel Xeon).", "r²SCAN optical spectrum and HSE06 levels in our DFT code, 6 runs (100 atoms): 132 to 216 s each on 16 vCPUs (AMD EPYC, Intel Xeon)."]}